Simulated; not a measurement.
{"formula": "NiTe", "space_group": "R-3m", "property": "Bader charges", "method": {"name": "r²SCAN+rVV10, with Bader's analysis of the density", "program": "our DFT code", "known_error": "In our tests on over 100 crystals, our DFT code's and VASP's mean charges of an element differed by 0.01 e in the median, and by about 0.3 e at most, in perchlorates, where our DFT code's match a calculation with all the electrons."}, "notes": ["A Bader charge is not an oxidation state: in a salt it's usually smaller, and in an alloy it also counts how the atoms share the space.", "Our own script averages the atoms' charges, and gives any maximum of the density on a bond between two like atoms of a non-metal or metalloid to those atoms.", "Electrons between the atoms, as in an electride, count as an atom's unless the density has a maximum there.", "The values leave out spin–orbit coupling.", "The remaining notes are on the crystal's structure and ground state.", "A real form can lie above another if it is made at high pressure or temperature. DFT can also misrank two forms, as r²SCAN puts rutile above anatase, and hcp Co above bcc."], "caution": "The crystal's structure or ground state is in some doubt; see the notes after the results.", "values": {"mean_charges_e": {"Ni": 0.03, "Te": -0.03}, "mean_basin_volumes_Å3": {"Ni": 13.4, "Te": 28.5}}, "structure": {"cell": {"a": 3.821, "c": 19.919}, "sites": [["Ni", "6c", 0, 0, 0.1316], ["Te", "6c", 0, 0, 0.2577]], "relaxed_in": "r²SCAN+rVV10", "starting_structure": "a calculated one from the Materials Project"}, "ground_state": {"method": "r²SCAN+rVV10", "program": "our DFT code", "energy_above_hull_meV_per_atom": 26, "magnetic_order": "none"}, "notes_on_the_results": {"notes": ["The remaining notes are on the crystal's structure and ground state.", "The crystal lies 26 meV per atom above another structure of this formula, one built by analogy with a form of NiSe, in space group R3m."]}, "run_times": {"this_property": ["Our DFT code, r²SCAN+rVV10 single point with Bader charges (4 atoms, 2,916 k-points): 21 s on 4 vCPUs (Intel Xeon)."]}}